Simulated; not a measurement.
{"material": "AlN with La on 16.7% of the cation sites, as a (0001) film at -1% biaxial strain", "series": ["AlN with 8 X on cation sites, in a cell of 48 formula units, as a film at -1% strain: the element X changes", "AlN with n La on cation sites, in a cell of 48 formula units, as a film at -1% strain: the number n changes", "AlN with 8 La on cation sites, in a cell of 48 formula units, as a film: the strain changes", "Wurtzites with 8 La on cation sites, in a cell of 48 formula units, as a film at -1% strain: the host changes"], "method": "Plane-wave PAW DFT in our DFT code, with static nuclei, in a neutral periodic cell of 48 formula units, Al40La8N48. Structures were searched with the learned potential PET-MAD, which also proposed the steps, and relaxed on r²SCAN+rVV10's forces at the k-point (¼, ¼, ¼). Values in r²SCAN, PBEsol and LDA are each relaxed again in that functional, on its own lattice, and HSE06's are single points on the r²SCAN+rVV10 structures. Energies, gaps and charges are taken on four k-points that include Γ, after a search for lower electronic states, which also tries spin in the main method, and in the others if the gap is narrow. A gap is between the last filled and the first empty level there, a defect's included. The smooth cutoff is centred at 570 eV, or 510 eV in HSE06. The film is a bulk cell with no surfaces, whose plane is held at this strain from the same composition's stress-free wurtzite phase (positive is tensile). Its height is free. The cations are in one fixed quasi-random arrangement. Coordinations are Hoppe's effective ones, with their weighted bond lengths. The layered structure is the wurtzite's own cell, relaxed with each column's mean buckling held at zero, so it needn't be a minimum. Two cells' levels are lined up by the mean electrostatic potential at their N atoms. There is no vibrational, surface or interface energy.", "known_errors": ["The checks against measurements give mean differences, for r²SCAN+rVV10 unless another method is named. Our marks were set beforehand. A value's is in brackets, and changes between compositions or stresses have to be within 50% of their size, with 80% going the right way.", "The lattice constant a, against AlScN and GaScN films: 0.8% off on 13 values (mark 1%); the changes are 31% off; 9 of 9 go the right way. This met our marks.", "The ratio c/a, against AlScN, AlBN, GaScN and ZnMgO films: 0.9% off on 20 values (mark 1.5%); the changes are 33% off; 12 of 12 go the right way. This met our marks.", "The HSE06 gap, against AlScN, AlBN, AlYN and ZnMgO films: 12% off on 13 values (mark 10%); the changes are 39% off; 7 of 8 go the right way. This missed our marks.", "The dopant's share past which rock salt is lower than wurtzite, against where it first appears in films: 33% off on 4 values (mark 25%). This missed our marks. It's 49% against 35 to 40% in AlScN, 37% against 58% in ZnMgO, and 19% against 30% in AlCrN.", "Other dopants weren't checked, nor the effects of vacancies or strain.", "VASP's r²SCAN+rVV10 differs by 1% on 7 energies (of 339 meV per formula unit on average).", "In undoped crystals, on 33 energies (of 350 meV per formula unit on average), the differences from the RPA are 3% for r²SCAN+rVV10, 5% for r²SCAN, 9% for PBEsol, 6% for LDA and 4% for HSE06.", "A doped cell's stress-free phases are searched twice, the second time harder. So a lower form may remain.", "Another quasi-random arrangement of the dopants changed 36 energies between phases by 5% on average, and 27 meV per formula unit at most."], "energy_over_the_wurtzite_phase_meV_per_formula_unit": {"layered hexagonal (held flat)": {"r²SCAN+rVV10": 466.0, "r²SCAN": 456.0, "PBEsol": 443.3, "LDA": 458.4, "HSE06": 461.4, "methods_agree_on_the_sign": "yes"}}, "lowest_of_these": {"r²SCAN+rVV10": "wurtzite", "r²SCAN": "wurtzite", "PBEsol": "wurtzite", "LDA": "wurtzite", "HSE06": "wurtzite"}, "changes": {"from": "AlN with La on 16.7% of the cation sites, as a (0001) film at 0% biaxial strain", "the layered hexagonal (held flat) phase's energy over the wurtzite phase's, in meV per formula unit": {"r²SCAN+rVV10": 29.9, "r²SCAN": 27.7, "PBEsol": 32.8, "LDA": 34.0, "HSE06": 29.8, "methods_agree_on_the_sign": "yes"}, "the wurtzite phase's gap, in eV": {"r²SCAN+rVV10": 0.0, "r²SCAN": 0.01, "PBEsol": 0.0, "LDA": 0.0, "HSE06": 0.01, "methods_agree_on_the_sign": "too close to tell"}, "the wurtzite phase's last filled and first empty levels, in eV": {"HSE06": [0.03, 0.04]}}, "phases": {"wurtzite": {"search": "PET-MAD relaxed 17 starts, of which 17 kept this phase, and r²SCAN+rVV10 refined 1.", "r²SCAN+rVV10": {"a_A": 3.213, "c_A": 5.227, "c_over_a": 1.627, "mean_u": 0.3795, "least_and_most_buckling_of_a_column_A": [0.12, 0.81], "volume_per_cation_site_A3": 23.36, "by_element": {"Al": {"coordination": 3.9, "bond_A": 1.906, "bader_charge_e": 2.48}, "La": {"coordination": 4.1, "bond_A": 2.329, "bader_charge_e": 1.8}, "N": {"coordination": 3.5, "bond_A": 1.915, "bader_charge_e": -2.37}}, "mean_stress_in_the_plane_GPa": -3.6}, "r²SCAN": {"a_A": 3.218, "c_A": 5.235}, "PBEsol": {"a_A": 3.218, "c_A": 5.224}, "LDA": {"a_A": 3.192, "c_A": 5.185}, "gap_eV": {"r²SCAN+rVV10": 2.82, "r²SCAN": 2.85, "PBEsol": 2.26, "LDA": 2.36, "HSE06": 3.63}}, "layered hexagonal (held flat)": {"r²SCAN+rVV10": {"a_A": 3.213, "c_A": 5.333, "c_over_a": 1.66, "mean_u": 0.5, "least_and_most_buckling_of_a_column_A": [0.0, 0.0], "volume_per_cation_site_A3": 23.84, "by_element": {"Al": {"coordination": 3.5, "bond_A": 1.849, "bader_charge_e": 2.48}, "La": {"coordination": 3.6, "bond_A": 2.31, "bader_charge_e": 1.81}, "N": {"coordination": 3.0, "bond_A": 1.851, "bader_charge_e": -2.37}}, "mean_stress_in_the_plane_GPa": -12.6}, "r²SCAN": {"a_A": 3.218, "c_A": 5.379}, "PBEsol": {"a_A": 3.218, "c_A": 5.279}, "LDA": {"a_A": 3.192, "c_A": 5.228}, "gap_eV": {"r²SCAN+rVV10": 2.08, "r²SCAN": 2.09, "PBEsol": 1.64, "LDA": 1.7, "HSE06": 2.76}, "last_filled_and_first_empty_levels'_shifts_from_the_wurtzite_phase_eV": {"HSE06": [0.28, -0.59]}}}, "r²SCAN+rVV10_structure_of_the_wurtzite_phase": {"cell_A": [[9.639, 0.0, 0.0], [0.0, 11.13, 0.0], [0.0, 0.0, 10.454]], "fractional_positions": {"Al": "0.0041 0.9992 0.9960; 0.1598 0.2465 0.9948; 0.9942 0.1596 0.2400; 0.1609 0.4060 0.2399; 0.9896 0.0000 0.4976; 0.1494 0.2532 0.4898; 0.9947 0.1657 0.7468; 0.1593 0.4061 0.7534; 0.0111 0.5046 0.9920; 0.1594 0.7538 0.0068; 0.0072 0.6775 0.2441; 0.1563 0.9279 0.2430; 0.9939 0.5007 0.5112; 0.1454 0.7626 0.5023; 0.9922 0.6696 0.7500; 0.1485 0.9225 0.7569; 0.3269 0.9977 0.9957; 0.4983 0.2513 0.0075; 0.3267 0.1779 0.2405; 0.5111 0.3964 0.2409; 0.5081 0.2440 0.4862; 0.3248 0.1549 0.7526; 0.3282 0.4878 0.0188; 0.4968 0.7523 0.9964; 0.5037 0.9310 0.2560; 0.5126 0.7572 0.5211; 0.5015 0.9205 0.7534; 0.8303 0.2538 0.9856; 0.6728 0.1581 0.2580; 0.6770 0.9943 0.4965; 0.8324 0.2474 0.5115; 0.6657 0.1580 0.7371; 0.8428 0.4202 0.7499; 0.6669 0.5024 0.0002; 0.8496 0.7506 0.9908; 0.8479 0.9198 0.2580; 0.6793 0.4996 0.5193; 0.8349 0.7471 0.5135; 0.6781 0.6743 0.7544; 0.8418 0.9144 0.7427", "La": "0.3295 0.0069 0.4970; 0.5099 0.3905 0.7579; 0.3331 0.6729 0.2466; 0.3313 0.4908 0.4758; 0.3192 0.6770 0.7536; 0.6723 0.0020 0.0042; 0.8482 0.4101 0.2582; 0.6720 0.6830 0.2553", "N": "0.9973 0.0042 0.1803; 0.1521 0.2452 0.1780; 0.9899 0.1629 0.4323; 0.1173 0.4055 0.4175; 0.9958 0.0079 0.6821; 0.1602 0.2429 0.6836; 0.9964 0.1641 0.9312; 0.1668 0.4095 0.9385; 0.0373 0.5233 0.1705; 0.1484 0.7736 0.1821; 0.9933 0.6617 0.4352; 0.1316 0.9128 0.4208; 0.0071 0.5028 0.6960; 0.1231 0.7730 0.6796; 0.0089 0.6654 0.9310; 0.1641 0.9162 0.9422; 0.3301 0.0090 0.1976; 0.5085 0.2316 0.1878; 0.3264 0.2115 0.4178; 0.5466 0.4022 0.4295; 0.3218 0.9898 0.7179; 0.4893 0.2000 0.6606; 0.3320 0.1682 0.9407; 0.4956 0.4172 0.9734; 0.3362 0.4590 0.2019; 0.5011 0.7923 0.1650; 0.3294 0.7066 0.4876; 0.5277 0.9040 0.4339; 0.3127 0.4798 0.6906; 0.5286 0.7650 0.6971; 0.3283 0.6577 0.9897; 0.4741 0.9062 0.9282; 0.6776 0.9964 0.2258; 0.8265 0.2196 0.1665; 0.6755 0.1613 0.4420; 0.8356 0.4131 0.4823; 0.6739 0.9952 0.6920; 0.8303 0.2497 0.6938; 0.6561 0.1995 0.9137; 0.8401 0.4219 0.9425; 0.6512 0.4922 0.1757; 0.8639 0.7692 0.1715; 0.6681 0.6620 0.4770; 0.8360 0.9075 0.4446; 0.6909 0.5140 0.7001; 0.8362 0.7517 0.6934; 0.6711 0.6712 0.9451; 0.8639 0.9056 0.9208"}}, "run_times": ["one phase's search with PET-MAD, and its r²SCAN+rVV10 relaxations in our DFT code (96 atoms): 182 s on 4 vCPUs (AMD EPYC).", "one phase's search with PET-MAD, and its r²SCAN+rVV10 relaxations in our DFT code (96 atoms): 133 s on 8 vCPUs (AMD EPYC).", "one phase's r²SCAN+rVV10 relaxations in our DFT code as a clamped film, with starts and steps from PET-MAD (96 atoms): 126 s on 8 vCPUs (AMD EPYC).", "one route's r²SCAN+rVV10 relaxations and elastic bands in our DFT code, with starts and steps from PET-MAD (96 atoms): 2,400 s on 8 vCPUs (Intel Xeon).", "r²SCAN+rVV10 single points in our DFT code, with a search for lower electronic states and Bader charges (96 atoms): 397 s on 8 vCPUs (Intel Xeon).", "the phases, bands and saddle relaxed again in r²SCAN, in our DFT code, with steps from PET-MAD (96 atoms): 1,673 s on 8 vCPUs (Intel Xeon).", "r²SCAN single points in our DFT code, with a search for lower electronic states (96 atoms): 278 s on 8 vCPUs (Intel Xeon).", "the phases, bands and saddle relaxed again in PBEsol, in our DFT code, with steps from PET-MAD (96 atoms): 1,052 s on 8 vCPUs (Intel Xeon).", "PBEsol single points in our DFT code, with a search for lower electronic states (96 atoms): 74 s on 8 vCPUs (AMD EPYC 9755).", "the phases, bands and saddle relaxed again in LDA, in our DFT code, with steps from PET-MAD (96 atoms): 680 s on 8 vCPUs (Intel Xeon).", "LDA single points in our DFT code, with a search for lower electronic states (96 atoms): 105 s on 8 vCPUs (Intel Xeon).", "HSE06 single points in our DFT code, with a search for lower electronic states (96 atoms): 506 s on 16 vCPUs (AMD EPYC)."]}